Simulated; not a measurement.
{"formula": "K2CuRhCl6", "space_group": "Fm-3m", "property": "orbital make-up of the electronic states", "method": {"name": "r²SCAN, with Löwdin's projections of the states", "program": "our DFT code", "known_error": "In our tests on 61 crystals, our DFT code and VASP agreed within 0.05 eV on a centre and 1 point on a share nine times in ten, but another choice of orbitals often changes a share by 10 to 60% of itself, and typically moves a centre by 0.1 eV, or by 0.3 for an early metal's d and 0.7 for a metal's p."}, "notes": ["Our DFT code projects the states on free atoms' orbitals, made orthogonal by Löwdin's method, and our own script averages over energy, so counts and shares are approximate.", "A shell's centre is the mean energy of the middle 80% of its filled states, over all its element's atoms, and its marks are the means around their 10% and 90% points. Its count includes its share of the bonds, so a formally empty shell has one too.", "Energies are from the valence-band top, and states are counted down to −12 eV, or −17 for K 3p and Cl 3p. A shell may have gaps between its marks, so its centre is a mean and needn't be a level. Weight in a distant band can pull a mark far out, and the centre too.", "The shares of the highest filled and the lowest empty state are means over any states that are degenerate with them. Those within 0.3 eV can differ, since a flatter band nearby can outweigh that state.", "The rest of the states lies in shells that aren't named, such as most elements' outer s, or in no orbital, as between the atoms. Most metals' empty p shells aren't projected on, so their neighbours' counts and shares take in part of that weight.", "The remaining notes are on the crystal's structure and ground state.", "r²SCAN binds monovalent Cu in halides too weakly against divalent Cu and the metal, by 0.3 to 0.5 eV for each Cu atom in our tests against measurement. So it makes the real CuCl, CuBr and CuI unstable, and halides with less Cu too stable.", "r²SCAN puts Cu's and Ag's filled d levels too high, so such a compound's gap is typically 1 to 2 eV too narrow, and can close."], "values": {"filled_shells": {"K 3p": {"electrons_per_atom": 6.0, "centre_eV": -12.64, "lower_mark_eV": -12.7, "upper_mark_eV": -12.6}, "Cu 3d": {"electrons_per_atom": 9.7, "centre_eV": -1.03, "lower_mark_eV": -3.2, "upper_mark_eV": -0.3}, "Rh 4d": {"electrons_per_atom": 7.7, "centre_eV": -1.93, "lower_mark_eV": -4.8, "upper_mark_eV": -0.3}, "Cl 3p": {"electrons_per_atom": 5.5, "centre_eV": -2.93, "lower_mark_eV": -4.9, "upper_mark_eV": -1.0}}, "shares_within_0.3_eV_of_the_valence_band_top_percent": {"Cu 3d": 37, "Cl 3p": 32, "Rh 4d": 29, "the rest": 2}, "shares_within_0.3_eV_of_the_conduction_band_bottom_percent": {"Rh 4d": 53, "Cl 3p": 18, "Cu 3d": 4, "the rest": 25}, "shares_of_the_highest_filled_state_percent": {"Cu 3d": 66, "Cl 3p": 32, "the rest": 2}, "shares_of_the_lowest_empty_state_percent": {"Rh 4d": 54, "Cl 3p": 13, "Cu 3d": 5, "the rest": 28}}, "structure": {"cell": {"a": 9.672}, "sites": [["K", "8c", 0.25, 0.25, 0.25], ["Cu", "4a", 0, 0, 0], ["Rh", "4b", 0.5, 0.5, 0.5], ["Cl", "24e", 0.2537, 0, 0]], "relaxed_in": "r²SCAN", "starting_structure": "a calculated one from the Alexandria database"}, "ground_state": {"method": "r²SCAN", "program": "our DFT code", "energy_above_hull_meV_per_atom": 19, "magnetic_order": "none"}, "notes_on_the_results": {"notes": ["The highest energy at which K 3p holds most of the states is −12.58 eV, and the next band begins 6.25 eV above that."]}, "run_times": {"this_property": ["Our DFT code, r²SCAN single point with density of states (10 atoms, 6×6×6 k-mesh, 10×10×10 k-mesh for the density of states): 10 s on 16 vCPUs (Intel Xeon)."]}}